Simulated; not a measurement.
{"formula": "Gd2GeO5", "space_group": "P2_1/c", "property": "lattice thermal conductivity", "of": {"temperature_K": 600}, "method": {"name": "the phonons' Boltzmann equation with three-phonon, four-phonon and isotope scattering but none by spins, and wave-like tunnelling between branches, on forces from r²SCAN", "program": "The DFT code, phono3py 4.13 and FourPhonon 1.3, with our own scripts for the force constants", "known_error": "In our test of r²SCAN near 300 K on 7 crystals with such strongly damped phonons, it was typically a factor of 1.4 from the measured value, and mostly too low. None of those was a metal or a magnet, or held hydrogen."}, "notes": ["The crystal is taken as perfectly ordered, and any mixing of its elements on one kind of site, as in a solid solution, would usually lower the conductivity, and greatly if their masses differ widely.", "The conductivity is a mean over directions, for the perfect lattice as it is at 0 K, whether or not that survives to this temperature.", "The force constants were fitted to the forces in 70 randomly displaced supercells, with Born charges found by perturbation theory with PBEsol, on the crystal as relaxed in that.", "The forces are those of the antiferromagnetic state that was calculated, at 0 K. Heat that the spins carry is left out, and so is their scattering of phonons. That scattering would lower the lattice's part, above all where the spins are disordered. In our test at 300 K, MnF₂, MnO and MnTe, and NiO and Fe₂O₃ with a U, came out at 0.7 to 1.4 times their measured conductivities, but Cr₂O₃ at 3.4 times.", "The strongest bonds set the cubic forces' share, which says little of a loosely held atom.", "The carriers' medians are weighted by the heat that each mode carries, and that of the free path needn't be the product of the other two. These medians follow whichever modes still carry the heat, so more scattering can raise them.", "Branches are counted from the lowest at each wavevector.", "The phonons' mesh has 175 wavevectors, and a listed mode's share of the heat is that of all its equivalent wavevectors together. The modes nearest Γ also stand for the longer waves that the mesh misses, so their shares, and those of the lowest frequencies, depend on the mesh. The four-phonon rates are sampled at random, so the lifetime and share of a mode that is scattered mostly that way can be far off.", "Tunnelling between branches is in the conductivity, and is left out of the shares of the heat and of the medians. Tunnelling isn't calculated again for any figure in grains, with one isotope or without four-phonon scattering.", "The grains' walls are taken to scatter every phonon.", "The heat capacity and the diffusivity too are the vibrations' alone.", "Wavevectors q are in the reciprocal axes of the conventional cell.", "The remaining notes are on the crystal's structure and ground state.", "The gap in r²SCAN is typically 20 to 30% too narrow, by our tests.", "r²SCAN can choose the wrong magnetic order, or give one to a crystal that really has none."], "caution": "Some of these results are doubtful; see the notes after them.", "values": {"conductivity_W_per_m_K": 1.4, "conductivity_by_axis_W_per_m_K": {"a": 1.2, "b": 1.5, "c": 1.5}, "principal_conductivities_W_per_m_K": [1.1, 1.5, 1.5], "isotopically_pure_conductivity_W_per_m_K": 1.4, "conductivity_in_100_nm_grains_W_per_m_K": 1.3, "lattice_thermal_diffusivity_mm2_per_s": 0.48, "isochoric_heat_capacity_MJ_per_m3_K": 2.82, "heat_carriers": {"median_free_path_nm": 6.3, "median_speed_km_per_s": 2.5, "median_lifetime_ps": 2.0, "percent_of_heat_capacity_that_carries_half_the_heat": 0.67}, "frequency_below_which_heat_is_carried_cm-1": {"50%": 53, "90%": 297}, "percent_of_heat_by_frequency_cm-1": {"0 to 50": 43, "50 to 100": 31, "100 to 150": 9, "150 to 200": 4, "200 to 250": 2, "250 to 300": 1, "300 to 350": 2, "350 to 400": 2, "400 to 450": 1, "450 to 500": 1, "over 500": 4}, "percent_of_heat_by_branch": {"1": 17, "2": 31, "3": 16, "4": 4, "5": 2, "6": 1, "7 to 96": 29}, "modes_that_carry_the_most_heat": [{"branch": 2, "at": "q = (0, 1/5, 0)", "equivalent_wavevectors": 2, "frequency_cm-1": 29, "speed_km_per_s": 3.0, "lifetime_ps": 18, "percent_of_heat": 5.6}, {"branch": 3, "at": "q = (0, 1/5, 0)", "equivalent_wavevectors": 2, "frequency_cm-1": 53, "speed_km_per_s": 5.1, "lifetime_ps": 4.1, "percent_of_heat": 3.6}, {"branch": 1, "at": "q = (1/5, 0, −1/7)", "equivalent_wavevectors": 2, "frequency_cm-1": 26, "speed_km_per_s": 3.0, "lifetime_ps": 15, "percent_of_heat": 3.1}, {"branch": 3, "at": "q = (1/5, 0, 0)", "equivalent_wavevectors": 2, "frequency_cm-1": 36, "speed_km_per_s": 4.9, "lifetime_ps": 5.6, "percent_of_heat": 3.1}, {"branch": 2, "at": "q = (1/5, 0, −1/7)", "equivalent_wavevectors": 2, "frequency_cm-1": 29, "speed_km_per_s": 3.1, "lifetime_ps": 13, "percent_of_heat": 3.0}, {"branch": 2, "at": "q = (1/5, 1/5, 0)", "equivalent_wavevectors": 4, "frequency_cm-1": 34, "speed_km_per_s": 2.7, "lifetime_ps": 7.7, "percent_of_heat": 2.7}, {"branch": 2, "at": "q = (0, 1/5, 1/7)", "equivalent_wavevectors": 4, "frequency_cm-1": 35, "speed_km_per_s": 2.9, "lifetime_ps": 5.5, "percent_of_heat": 2.2}, {"branch": 3, "at": "q = (0, 1/5, 1/7)", "equivalent_wavevectors": 4, "frequency_cm-1": 62, "speed_km_per_s": 4.6, "lifetime_ps": 2.0, "percent_of_heat": 2.1}], "heat_capacity_weighted_anharmonic_linewidth_percent_of_frequency": 6.1, "cubic_forces_at_classical_thermal_displacements_percent_of_harmonic": 21, "four_phonon_percent_of_heat_carrying_phonons_scattering": 19, "tunnelling_percent_of_conductivity": 45}, "structure": {"cell": {"a": 9.333, "b": 7.087, "c": 6.84, "beta": 105}, "sites": [["Gd", "4e", 0.0256, 0.1271, 0.2313], ["Gd", "4e", 0.3672, 0.1356, 0.0448], ["Ge", "4e", 0.3018, 0.5911, 0.0233], ["O", "4e", 0.1099, 0.6349, 0.9928], ["O", "4e", 0.1105, 0.1171, 0.9332], ["O", "4e", 0.2848, 0.0817, 0.3276], ["O", "4e", 0.3908, 0.7034, 0.4939], ["O", "4e", 0.3901, 0.0599, 0.7194]], "relaxed_in": "r²SCAN", "starting_structure": "a calculated one from the Materials Project"}, "ground_state": {"method": "r²SCAN", "program": "dft", "energy_above_hull_meV_per_atom": 0, "magnetic_order": "antiferromagnetic", "kind_of_order_is_decided_in_this_method": false}, "notes_on_the_results": {"notes": ["The direction of the lowest principal value lies 12° from the normal to b and c.", "The conductivity would be 15% higher without four-phonon scattering, and unchanged in the relaxation-time approximation.", "Our own correction for the longest sound waves, which phono3py's mesh samples poorly, gives 9% of the conductivity.", "At 600 K its phonons are strongly damped. Heat then also shifts their frequencies, which is left out, and can change the value by a third or more.", "A separate calculation of its harmonic spectrum, by frozen waves, found no imaginary mode at its own wavevectors.", "The remaining notes are on the crystal's structure and ground state.", "The magnetic order is undecided, since the lowest states are too close to rank with confidence."]}, "run_times": {"this_property": ["Drawing of randomly displaced supercells: 4 s on 4 vCPUs (AMD EPYC).", "r²SCAN single point, 74 runs (spin-polarised): from 15 s (96 atoms, 2 k-points) to 3.6 min (160 atoms, 6 k-points) on 16 vCPUs (AMD EPYC), summing to 75 min.", "PBEsol single point (32 atoms, 24 k-points, spin-polarised): 30 s on 4 vCPUs (AMD EPYC).", "PBEsol single point (32 atoms, 90 k-points, spin-polarised): 52 s on 16 vCPUs (AMD EPYC).", "PBEsol relaxation (32 atoms, 24 k-points, spin-polarised, 6 steps): 34 s on 16 vCPUs (AMD EPYC).", "PBEsol single point with band energies, 2 runs (32 atoms, 90 k-points, spin-polarised): 76 s (bands at 21 k-points) and 91 s (bands at 76 k-points) on 16 vCPUs (AMD EPYC).", "PBEsol DFPT permittivity and Born charges with their ground state (32 atoms, 24 k-points, 96-point k-mesh for the field's response in a reduced basis, spin-polarised): 7.7 min on 16 vCPUs (AMD EPYC).", "phono3py and FourPhonon, phonon Boltzmann transport with three-phonon scattering and randomly sampled four-phonon processes, after a fit of force constants to given forces (32 atoms, 175 three-phonon q-points): 11 min on 16 vCPUs (AMD EPYC).", "Together these used 26 vCPU-hours."]}}